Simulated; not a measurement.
{"step": "MoBr2* + H* → MoBr* + HBr*", "face": "Mo₅Si₃(110)", "about": "Part of a network of reactions for the thermal atomic layer deposition of Mo5Si3 on itself. The slab was cut from the crystal at rev-vdW-DF2's lattice (a = 9.661, c = 4.905 Å), and is 6.8 Å thick, with its lowest 39% of atoms held and Si outermost. In rev-vdW-DF2 it had the lowest surface energy of 18 endings of 3 low-index faces that aren't polar, each in its smallest cell, at chemical potentials midway between those of the film's equilibria with its two neighbouring solids. In rev-vdW-DF2's tests of this slab with Cl, CO and an adatom, a finer k-mesh than the energies' moved an energy of adsorption by up to 0.01 eV (0.7%), a wider cell (where the site was the same) by 0.010 eV (0.5%), and more held layers by 0.11 eV (5.8%), where the percentages are of those energies' mean size.", "method": "Plane-wave PAW DFT in our DFT code. rev-vdW-DF2 made the structures and vibrations, from starts that learned potentials proposed, and r²SCAN+rVV10, optB88-vdW and RPBE are single points on those structures. optB88-vdW is close kin to rev-vdW-DF2, so their agreement shows little, and RPBE has no dispersion, so it binds large fragments too weakly. A star marks what is adsorbed. Each fragment is alone in its cell on a clean face, where a film that grows is crowded and rough. Energies are electronic, with no zero-point energy unless they say so. The slab is Mo30Si24, with its lowest 21 atoms held, in a cell of 1.01 nm² by 22.5 Å, with a dipole correction. Its k-mesh is 2×2 shifted for structures and 3×3 for energies, which are extrapolated from a Gaussian smearing of 0.2 eV. Each energy had a search for lower electronic states. rev-vdW-DF2's also tested for a magnet, and the other methods have spin only where it found one. Wavenumbers are with the slab held still, so by the reduced mass the stretch of a bond to one of its atoms is too low, by up to about half where that atom is much the lighter. Reactants and products are each at their lowest found, and apart, from runs that aren't among those timed here. Atoms count as bonded within 1.22 times the sum of their covalent radii plus 0.1 Å, and hollows of different stacking aren't told apart.", "search": "The learned potential PET-MAD began 18 scans and 40 guesses with the bonds half made, and refined the lowest, which it also tried at 24 other places. Another learned potential climbed from 32 copies of the lowest tops. DFT tried 4 of the lowest paths, and a lower one may exist. Moves between sites and conformers are taken to be faster than the step. One calculator jumped between all these structures, which is the likely cause of any warning on its trajectory's energy.", "known_errors": ["Against 15 barriers of small molecules on Ru, Rh, Ir and NiAl, derived from measurements (three are those of functionals that match molecular beams, one of them RPBE), the mean absolute error was 0.41 eV (46% of the mean size) in rev-vdW-DF2, 0.50 (55%) in r²SCAN+rVV10, 0.35 (39%) in optB88-vdW and 0.16 (18%) in RPBE. On average rev-vdW-DF2 put the 7 from the gas 0.56 eV (77%) too low, the 5 splittings on the surface 0.29 eV (31%) too low and the 3 recombinations 0.28 eV (22%) too high. In rev-vdW-DF2, 29 differences between them of over 0.2 eV (0.87 on average) were 58% off, and 86% had the right sign. So rev-vdW-DF2 missed our pass mark (0.2 eV and 25%, with differences under 50% off and 85% right in sign). RPBE met it. Trends between faces are barely tested. No measured case had a halogen, a precursor or a large ligand, or was on Mo or a silicide.", "In all 26 whole reactions that were checked against tabulated enthalpies (of metal halides, carbonyls and RuO₄), all four methods put the way from the gaseous precursor to the film too far uphill, by a mean 1.6 to 1.9 eV a molecule (47% to 57% of the mean size). Their spread doesn't show this error, and how it's shared among the steps is unknown.", "A random 162 steps were searched again on PET-MAD alone, about three times as hard and from another seed. In rev-vdW-DF2 its top was over 0.1 eV lower (about 14% of a typical barrier) in 24, and that much higher in 11. Only 10 of the lower ones were converged saddles that lead to the products, and those were at most 0.5 eV lower.", "As a test of the program alone, VASP made r²SCAN+rVV10 single points on the same structures for 1099 steps of smaller fragments without spin. Its barriers differed from our DFT code's by a mean 0.004 eV (0.6% of their mean size), and by at most 0.03."], "outcome": "On the lowest proposed path DFT found no saddle, and its products relaxed straight back to the reactants. The path may rise further, so the barrier is a lower bound for it. The top is no stationary point: DFT relaxed it with its reacting coordinates held where PET-MAD's path was highest, and with springs on any other bond within the adsorbate that was about to part.", "top_above_the_reactants_eV": {"rev-vdW-DF2": 2.47, "r²SCAN+rVV10": 2.64, "optB88-vdW": 2.44, "RPBE": 2.1, "range": "0.54 eV, 22% of their mean size (0.20 eV without RPBE)"}, "reaction_energy_eV": {"rev-vdW-DF2": 2.51, "r²SCAN+rVV10": 2.69, "optB88-vdW": 2.48, "RPBE": 2.2, "range": "0.49 eV, 20% of their mean size (0.21 eV without RPBE)", "signs": "agree"}, "rates": {"about": "By transition-state theory, at kT/h over the highest in free energy of the top and the two sides, with no tunnelling, diffusion or count of equivalent paths. Where two fragments meet, a constant is per site, and is to be multiplied by both coverages. The adsorbate's atoms vibrate harmonically on a rigid slab, with imaginary modes and those under 50 cm⁻¹ raised to that, which understates the entropy of what is loosely bound.", "°C": [200, 300, 400], "forward": {"rev-vdW-DF2_zero_point_change_to_the_top_eV": -0.05, "rev-vdW-DF2_prefactor_over_the_top_at_300_°C_per_s": "1.5e+14", "log10_rate_constant_per_s": {"rev-vdW-DF2": [-11.8, -7.2, -3.8], "r²SCAN+rVV10": [-13.8, -8.8, -5.2], "optB88-vdW": [-11.5, -6.9, -3.6], "RPBE": [-8.6, -4.5, -1.6], "range": [5.2, 4.3, 3.6], "range_without_RPBE": [2.3, 1.9, 1.6]}}, "backward": {"rev-vdW-DF2_zero_point_change_to_the_top_eV": 0.01, "rev-vdW-DF2_prefactor_over_the_top_at_300_°C_per_s": "8.7e+12", "log10_rate_constant_per_s": {"rev-vdW-DF2": [13.0, 13.1, 13.1], "r²SCAN+rVV10": [13.0, 13.1, 13.1], "optB88-vdW": [13.0, 13.1, 13.1], "RPBE": [13.0, 13.1, 13.1], "range": [0.0, 0.0, 0.0], "range_without_RPBE": [0.0, 0.0, 0.0]}}}, "in_rev-vdW-DF2": {"apart": {"MoBr2*": "Mo to 3 Mo and 3 Si; Br to 2 Mo (×2)", "H*": "H to 2 Mo", "MoBr*": "Mo to 3 Mo and 3 Si; Br to 2 Mo", "HBr*": "no bond to the slab"}, "along_the_path": {"before": {"eV_against_the_top_on_the_structures_mesh": -2.14, "parting_Mo1–Br2_Å": 2.44, "forming_Br2–H4_Å": 3.43, "bonded": "Mo to 3 Mo and 3 Si; Br to 2 Mo; H to 2 Mo"}, "top": {"eV_against_the_top_on_the_structures_mesh": 0.0, "parting_Mo1–Br2_Å": 4.75, "forming_Br2–H4_Å": 1.46, "bonded": "Mo to 3 Mo and 3 Si; Br to 2 Mo"}}, "at_the_top": {"bonds_to_the_slab_Å": {"Mo1–Si(s)": [2.37, 2.42, 2.45], "Mo1–Mo(s)": [2.82, 2.89, 3.06], "Br3–Mo(s)": [2.64, 2.79]}, "own_bonds_Å": {"Mo1–Br3": 2.68, "Br2–H4": 1.46}, "bader_charge_e": -0.39, "bader_charges_e": {"Mo1": 0.21, "Br2": -0.22, "Br3": -0.47, "H4": 0.1}, "work_function_eV": {"clean": 4.92, "with_it": 4.84}, "d_band_centre_of_the_bonded_atoms_when_clean_eV": -0.34, "largest_move_of_a_slab_atom_Å": 0.21, "wavenumbers_cm-1": "58i 22i 27 76 80 93 138 171 173 197 214 2138", "structure_Å": "Mo1 0.00 0.00 0.68; Br2 1.79 -3.84 2.81; Br3 -2.53 0.42 1.45; H4 1.55 -3.48 1.42; Mo(s) 0.66 0.63 -1.99; Si(s) -0.95 -1.30 -1.05; Mo(s) -1.91 1.50 -0.89; Mo(s) 1.75 -1.88 -0.99; Si(s) 2.32 0.53 0.10; Si(s) 0.55 2.29 0.10; Mo(s) -3.68 -0.48 -0.93"}}, "notes": ["In rev-vdW-DF2, r²SCAN+rVV10, optB88-vdW, RPBE the top lies below the reactants or the products, so the barrier is only the rise to the higher of those."], "run_times": ["a search for a fragment's poses with the learned potential PET-MAD (57 atoms): 200 s on 16 vCPUs (Intel Xeon).", "a search for a step's saddles with the learned potential PET-MAD (58 atoms): 1,410 s on 16 vCPUs (Intel Xeon).", "rev-vdW-DF2 search for a saddle and its ends in our DFT code, with the learned potential PET-MAD choosing the steps, 2 runs (58 atoms): 500 to 1,037 s each on 16 vCPUs (AMD EPYC, Intel Xeon).", "rev-vdW-DF2 relaxation of a slab in our DFT code (54 atoms): 20 s on 16 vCPUs (AMD EPYC).", "rev-vdW-DF2 single point on a slab in our DFT code, with a search for lower electronic states, 3 runs (54 to 58 atoms): 14 to 143 s each on 16 vCPUs (AMD EPYC, Intel Xeon).", "r²SCAN+rVV10 single point on a slab in our DFT code, with a search for lower electronic states, 2 runs (54 to 58 atoms): 76 to 105 s each on 16 vCPUs (AMD EPYC, Intel Xeon).", "optB88-vdW single point on a slab in our DFT code, with a search for lower electronic states, 2 runs (54 to 58 atoms): 19 to 30 s each on 16 vCPUs (AMD EPYC, Intel Xeon).", "RPBE single point on a slab in our DFT code, with a search for lower electronic states, 2 runs (54 to 58 atoms): 16 to 27 s each on 16 vCPUs (AMD EPYC).", "searches for saddles and their ends with a learned potential, and not DFT (58 atoms): 36 s on one shared H100.", "rev-vdW-DF2 force constants of an adsorbate by finite differences in our DFT code (58 atoms): 213 s on 16 vCPUs (AMD EPYC)."]}